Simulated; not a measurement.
{"formula": "BaAl2Si2O8", "space_group": "P-3", "property": "shifts of the vibrations at Γ with pressure", "method": {"name": "harmonic modes at Γ, from force constants by perturbation theory in r²SCAN, in cells with 2% less and more volume, with the shape and atoms relaxed", "program": "The DFT code, with our own scripts for the modes and their slopes", "known_error": "In our tests on 14 insulators without moments, half of 62 measured slopes, all under 10 cm⁻¹ per GPa, were met within 0.4, and nine in ten within 1.1."}, "notes": ["A Grüneisen parameter is −d ln ν/d ln V, and a slope is that times the frequency over the bulk modulus, both at zero pressure and 0 K.", "In our tests, two codes' Grüneisen parameters differed by up to 0.15 for lines above 170 cm⁻¹, and mostly by up to 0.4 for those from 90 to 150, and none under 90 was compared. For a line near 90 cm⁻¹ that pressure softens fast, they were −5.9 and −4.4.", "Polar modes are taken at their transverse frequencies.", "The remaining notes are on the crystal's structure and ground state.", "The gap in r²SCAN is typically 20 to 30% too narrow, by our tests."], "caution": "Some of these results are doubtful; see the notes after them.", "values": {"highest_mode_slope_cm-1_per_GPa": 6.2, "highest_mode_gruneisen_parameter": 0.45, "least_gruneisen_parameter_of_modes_from_50_cm-1": -1.15, "modes": [{"frequency_cm-1": 85, "symmetry": "Eu", "allowed_in": "infrared", "gruneisen_parameter": 5.8, "slope_cm-1_per_GPa": 5.7, "kinetic_energy_and_motion": "Ba 63%, O 22%"}, {"frequency_cm-1": 102, "symmetry": "Eg", "allowed_in": "Raman", "gruneisen_parameter": 0.7, "slope_cm-1_per_GPa": 0.8, "kinetic_energy_and_motion": "O 58%, Al 22%, Si 20%"}, {"frequency_cm-1": 107, "symmetry": "Au", "allowed_in": "infrared", "gruneisen_parameter": -0.1, "slope_cm-1_per_GPa": -0.1, "kinetic_energy_and_motion": "Ba 49%, O 42%"}, {"frequency_cm-1": 186, "symmetry": "Eg", "allowed_in": "Raman", "gruneisen_parameter": 0.36, "slope_cm-1_per_GPa": 0.8, "kinetic_energy_and_motion": "O 86%"}, {"frequency_cm-1": 193, "symmetry": "Ag", "allowed_in": "Raman", "gruneisen_parameter": 1.41, "slope_cm-1_per_GPa": 3.1, "kinetic_energy_and_motion": "O 96%"}, {"frequency_cm-1": 201, "symmetry": "Au", "allowed_in": "infrared", "gruneisen_parameter": 2.53, "slope_cm-1_per_GPa": 5.9, "kinetic_energy_and_motion": "O 78%"}, {"frequency_cm-1": 202, "symmetry": "Eu", "allowed_in": "infrared", "gruneisen_parameter": -1.15, "slope_cm-1_per_GPa": -2.7, "kinetic_energy_and_motion": "O 97%"}, {"frequency_cm-1": 296, "symmetry": "Ag", "allowed_in": "Raman", "gruneisen_parameter": -0.07, "slope_cm-1_per_GPa": -0.2, "kinetic_energy_and_motion": "Si 37%, Al 33%, O 30%"}, {"frequency_cm-1": 355, "symmetry": "Eu", "allowed_in": "infrared", "gruneisen_parameter": -0.07, "slope_cm-1_per_GPa": -0.3, "kinetic_energy_and_motion": "O 84%"}, {"frequency_cm-1": 389, "symmetry": "Eg", "allowed_in": "Raman", "gruneisen_parameter": 0.02, "slope_cm-1_per_GPa": 0.1, "kinetic_energy_and_motion": "O 82%, Al 15%"}, {"frequency_cm-1": 404, "symmetry": "Ag", "allowed_in": "Raman", "gruneisen_parameter": 0.95, "slope_cm-1_per_GPa": 4.4, "kinetic_energy_and_motion": "O 69%, Al 25%"}, {"frequency_cm-1": 457, "symmetry": "Eu", "allowed_in": "infrared", "gruneisen_parameter": 0.38, "slope_cm-1_per_GPa": 2.0, "kinetic_energy_and_motion": "O 66%, Si 17%, Al 16%"}, {"frequency_cm-1": 476, "symmetry": "Eg", "allowed_in": "Raman", "gruneisen_parameter": 0.4, "slope_cm-1_per_GPa": 2.2, "kinetic_energy_and_motion": "O 75%"}, {"frequency_cm-1": 565, "symmetry": "Au", "allowed_in": "infrared", "gruneisen_parameter": 0.46, "slope_cm-1_per_GPa": 3.0, "kinetic_energy_and_motion": "Al 61%, O 37%"}, {"frequency_cm-1": 619, "symmetry": "Au", "allowed_in": "infrared", "gruneisen_parameter": 0.28, "slope_cm-1_per_GPa": 2.0, "kinetic_energy_and_motion": "Si 50%, O 44%"}, {"frequency_cm-1": 666, "symmetry": "Eu", "allowed_in": "infrared", "gruneisen_parameter": 0.78, "slope_cm-1_per_GPa": 6.0, "kinetic_energy_and_motion": "Al 43%, O 29%, Si 27%"}, {"frequency_cm-1": 679, "symmetry": "Eg", "allowed_in": "Raman", "gruneisen_parameter": 0.82, "slope_cm-1_per_GPa": 6.4, "kinetic_energy_and_motion": "Al 43%, O 32%, Si 25%"}, {"frequency_cm-1": 809, "symmetry": "Ag", "allowed_in": "Raman", "gruneisen_parameter": 0.49, "slope_cm-1_per_GPa": 4.6, "kinetic_energy_and_motion": "Al 39%, O 36%, Si 25%"}, {"frequency_cm-1": 928, "symmetry": "Eu", "allowed_in": "infrared", "gruneisen_parameter": 0.68, "slope_cm-1_per_GPa": 7.3, "kinetic_energy_and_motion": "O 67%, Si 30%; stretches Si–O"}, {"frequency_cm-1": 930, "symmetry": "Eg", "allowed_in": "Raman", "gruneisen_parameter": 0.68, "slope_cm-1_per_GPa": 7.3, "kinetic_energy_and_motion": "O 67%, Si 31%; stretches Si–O"}, {"frequency_cm-1": 959, "symmetry": "Ag", "allowed_in": "Raman", "gruneisen_parameter": 0.51, "slope_cm-1_per_GPa": 5.7, "kinetic_energy_and_motion": "O 93%; stretches Si–O"}, {"frequency_cm-1": 980, "symmetry": "Au", "allowed_in": "infrared", "gruneisen_parameter": 0.55, "slope_cm-1_per_GPa": 6.2, "kinetic_energy_and_motion": "O 87%; stretches Si–O"}, {"frequency_cm-1": 1125, "symmetry": "Ag", "allowed_in": "Raman", "gruneisen_parameter": 0.52, "slope_cm-1_per_GPa": 6.8, "kinetic_energy_and_motion": "O 76%, Si 22%; stretches Si–O"}, {"frequency_cm-1": 1177, "symmetry": "Au", "allowed_in": "infrared", "gruneisen_parameter": 0.45, "slope_cm-1_per_GPa": 6.2, "kinetic_energy_and_motion": "O 77%, Si 18%; stretches Si–O"}], "bulk_modulus_GPa": 87, "percent_change_of_axes_for_1_percent_of_volume": {"a": 0.24, "c": 0.52}}, "structure": {"cell": {"a": 5.297, "c": 7.826}, "sites": [["Ba", "1a", 0, 0, 0], ["Al", "2d", "1/3", "2/3", 0.2953], ["Si", "2d", "1/3", "2/3", 0.7157], ["O", "2d", "1/3", "2/3", 0.5129], ["O", "6g", 0.0112, 0.4381, 0.7923]], "relaxed_in": "r²SCAN", "starting_structure": "a calculated one from the Materials Project"}, "ground_state": {"method": "r²SCAN", "program": "dft", "energy_above_hull_meV_per_atom": 0, "magnetic_order": "none"}, "notes_on_the_results": {"notes": ["Its harmonic spectrum, by frozen waves, has a mode of 19i cm⁻¹ at L, so the crystal may distort at 0 K, and all of this is for the undistorted structure."]}, "run_times": {"this_property": ["r²SCAN relaxation in a fixed cell, 5 runs (13 atoms, 192 k-points): from 7 s (2 steps) to 12 s (5 steps) on 16 vCPUs, summing to 48 s.", "r²SCAN DFPT Γ-point phonons with their ground state, 3 runs (13 atoms, 48 k-points): 15 to 16 s each on 16 vCPUs (AMD EPYC), summing to 47 s.", "Together these used 25 vCPU-minutes."]}}